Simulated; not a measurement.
{"formula": "SnO", "space_group": "Pmn2_1", "property": "point defect", "of": {"defect": "interstitial Cu"}, "method": {"name": "HSE06 supercell at one k-point, with the atoms held where r²SCAN+rVV10 left them after a search in PBEsol, and corrected for its size", "program": "VASP 6.6.1, with our DFT code for the band gap and the permittivities, and pydefect 0.10.1 for the correction"}, "notes": ["Charges from +3 to −1 were calculated, in a supercell of 48 atoms whose images lie 9.9 Å apart. There, at one mean-value k-point, away from Γ, VASP relaxed twelve defect structures with PBEsol, and then, with r²SCAN+rVV10, the best at each charge that the defect held. A relaxation stops, often at its first step in the second functional, once it is predicted to gain under 4 meV more in the first or 8 meV in the second, and that gain is counted. One that runs out of steps may have up to 50 meV left. The size correction (after Kumagai and Oba) uses a static permittivity of 9.5 to 13.9 by axis.", "Where Cu has a partly filled d or f shell, its levels are less sure, since its structures and spins come from semilocal functionals, and a hybrid too can misplace such a shell.", "Each charge's spin was chosen at a k-point that splits degenerate levels, and in PBEsol unless another came close there, so a higher one may be the true one. Only the nearest neighbours are listed, so longer bonds may be left out.", "The remaining notes are on the crystal's structure and ground state.", "A real form can lie above another if it is made at high pressure or temperature. DFT can also misrank two forms, as r²SCAN puts rutile above anatase, and hcp Co above bcc.", "The gap in r²SCAN+rVV10 is typically 20 to 30% too narrow, by our tests."], "caution": "Some of these results are doubtful; see the notes after them.", "structure": {"cell": {"a": 3.303, "b": 5.757, "c": 4.001}, "sites": [["Sn", "2a", 0, 0.2295, 0], ["O", "2a", 0, 0.8936, 0.2156]], "relaxed_in": "r²SCAN+rVV10", "starting_structure": "a calculated one from the Materials Project"}, "values": {"host_band_gap_eV": 2.08, "stable_charges": [1, 0], "transition_levels": [{"charges": "+1/0", "above_valence_band_eV": null, "below_conduction_band_eV": null}]}, "ground_state": {"method": "r²SCAN+rVV10", "program": "our DFT code", "energy_above_hull_meV_per_atom": 130, "magnetic_order": "none"}, "notes_on_the_results": {"notes": ["VASP then ran HSE06 on two of the defect's structures and on the perfect cell, with the atoms held. Those are the states that were stable in r²SCAN or might become so, with any other spin that lay lowest in PBEsol but that neither of the two could hold, and the hybrid hasn't tested any other charge. The valence-band top is the perfect cell's highest level, moved by r²SCAN's step from its k-point to the true top, and the gap of 2.1 eV is HSE06's by our DFT code. These values leave out spin–orbit coupling, which narrows the ground state's gap by 0.08 eV.", "A carrier is widely spread in the hybrid. In so small a cell its exchange with itself and the size correction then make its level too deep, so that isn't settled.", "As the Fermi level rises through the gap, the defect's charge goes from +1 to 0. (+1/0) isn't settled, and came out 1.80 eV above the valence-band top and 0.28 eV below the conduction-band bottom. No negative state was found to be stable in the gap.", "Counting from the valence-band top, the study from r²SCAN+rVV10's energies, in the same gap, has (+1/0) shallow, about 0.036 eV from the conduction-band bottom by a hydrogen-like model.", "At a charge of +1, it has 1 O at 1.99 Å. At a charge of 0, with one unpaired electron and 40% of the atoms' spin on seven Sn and one Cu, it has 1 O at 1.99 Å.", "At a charge of 0 a carrier has a wide orbital, which in so small a cell gains up to 0.14 eV too much by exchange with itself, so it may be bound that much less.", "The remaining notes are on the crystal's structure and ground state.", "Another structure of this formula, a measured one (COD 1100021) in space group P4/nmm, lies 91 meV per atom below the crystal."], "on_the_method": {"known_error": "This sort of defect wasn't checked systematically, but donors' levels deeper than 0.1 eV were 0.3 eV from measured ones on average, and anion vacancies' 0.5 eV."}}, "run_times": {"this_property": ["Our DFT code, r²SCAN single point, 2 runs (4 atoms): 3 s (120 k-points) and 7 s (490 k-points) on 4 vCPUs (Intel Xeon 6975P-C).", "Our DFT code, r²SCAN single point with band energies, 3 runs (4 atoms, 120 k-points): from 3 s (bands at 20 k-points) to 8 s (bands at 151 k-points) on 4 vCPUs, summing to 15 s.", "Our DFT code, HSE06 single point with band energies (4 atoms, 120 k-points, bands at 5 k-points): 32 s on 16 vCPUs (AMD EPYC).", "Our DFT code, r²SCAN single point with band energies (4 atoms, 315 k-points, bands at 4 k-points): 5 s on 4 vCPUs (AMD EPYC).", "Our DFT code, r²SCAN DFPT Γ-point phonons, permittivity and Born charges with their ground state (4 atoms, 180 k-points, further k-points of its own for the field's response): 30 s on 4 vCPUs (Intel Xeon 6975P-C).", "pydefect, finite-size charge corrections, 14 runs: 2 to 4 s each on 4 vCPUs, summing to 39 s.", "Its runs, timed or not, include those on the perfect crystal, and the semilocal search for the defect's structures."]}}